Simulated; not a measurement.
{"formula": "MgSiO3", "space_group": "Pbcn", "property": "electronic permittivity and Born charges", "method": {"name": "HSE06 perturbation theory, with the ions held, on the structure from r²SCAN", "program": "dft", "known_error": "In our tests of HSE06 on 19 crystals without moments, the electronic permittivity was typically 2% from the measured one, and at worst 35% too low."}, "notes": ["The indices and the reflectance, at normal incidence, hold well below the gap and above the vibrations, and the polarisability is by Clausius and Mossotti's relation. A single permittivity is a mean over directions, and the single index and the reflectance follow from the mean electronic permittivity. The principal indices are listed lowest first, and the birefringence is their spread.", "Tensors have x along a and y in the plane of a and b, and a Born tensor is that of the atom at its site's listed position, with a row for each direction of the field. An element's sites are numbered in the structure's order.", "The structure's stability wasn't tested in HSE06.", "The remaining notes are on the crystal's structure and ground state.", "A real form can lie above another if it is made at high pressure or temperature. DFT can also misrank two forms, as r²SCAN puts rutile above anatase, and hcp Co above bcc.", "The gap in r²SCAN is typically 20 to 30% too narrow, by our tests."], "values": {"electronic_permittivity": 2.63, "refractive_index": 1.62, "principal_refractive_indices": [1.621, 1.622, 1.625], "birefringence": 0.004, "reflectance_below_the_gap": 0.056, "electronic_polarisability_Å3_per_formula_unit": 4.52, "electronic_permittivity_tensor": [[2.63, 0, 0], [0, 2.63, 0], [0, 0, 2.64]], "born_charges_e": [{"site": "Mg1", "mean": 2.14, "tensor": [[2.21, 0, -0.02], [0, 2.16, 0], [-0.04, 0, 2.07]]}, {"site": "Mg2", "mean": 2.11, "tensor": [[2.24, 0, 0.15], [0, 2.12, 0], [0.11, 0, 1.97]]}, {"site": "Si", "mean": 3.16, "tensor": [[3.0, 0.21, 0.04], [0.03, 3.07, 0.07], [0.06, 0.19, 3.42]]}, {"site": "O1", "mean": -1.77, "tensor": [[-2.21, 0, 0.03], [0.1, -1.53, 0], [0.05, 0.01, -1.56]]}, {"site": "O2", "mean": -1.72, "tensor": [[-1.63, -0.41, -0.04], [-0.43, -1.96, 0.06], [-0.04, 0.09, -1.56]]}, {"site": "O3", "mean": -1.81, "tensor": [[-1.38, -0.17, -0.04], [-0.14, -1.71, 0.68], [-0.04, 0.74, -2.34]]}]}, "measured": ["Measured on MgSiO3 (Pbca): electronic permittivity 2.76 (along a, 60 K, polarised infrared reflectance).", "Measured on MgSiO3 (Pbca): electronic permittivity 2.69 (along b, 60 K, polarised infrared reflectance).", "Measured on MgSiO3 (Pbca): electronic permittivity 2.66 (along c, 60 K, polarised infrared reflectance).", "Measured on MgSiO3 (enstatite): refractive index 1.65 (approximate average index).", "Measured on MgSiO3 (clinoenstatite): refractive index 1.654 (at 589 nm, single value for biaxial crystal).", "Measured: size of the birefringence 0.01 (protoenstatite, at 589 nm)."], "structure": {"cell": {"a": 9.264, "b": 8.726, "c": 5.318}, "sites": [["Mg", "4c", 0, 0.0962, 0.25], ["Mg", "4c", 0, 0.7372, 0.25], ["Si", "8d", 0.2078, 0.4088, 0.0663], ["O", "8d", 0.1181, 0.0939, 0.5783], ["O", "8d", 0.123, 0.2502, 0.0696], ["O", "8d", 0.1505, 0.4753, 0.79]], "relaxed_in": "r²SCAN", "starting_structure": "a measured one from the Crystallography Open Database"}, "ground_state": {"method": "r²SCAN", "program": "dft", "energy_above_hull_meV_per_atom": 6, "magnetic_order": "none"}, "notes_on_the_results": {"notes": ["The remaining notes are on the crystal's structure and ground state.", "The crystal lies 6 meV per atom above another structure of this formula, a measured one (COD 1548551) in space group P2_1/c."]}, "run_times": {"this_property": ["HSE06 single point (40 atoms, 8 k-points): 18 s on 16 vCPUs (AMD EPYC).", "HSE06 DFPT permittivity and Born charges with their ground state (40 atoms, 8 k-points): 10 min on 16 vCPUs (AMD EPYC).", "Together these used 2.9 vCPU-hours."]}}